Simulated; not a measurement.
{"formula": "LaCoIn2", "space_group": "Cmcm", "property": "plasma frequency and Fermi velocity", "method": {"name": "r²SCAN", "program": "The DFT code and BoltzTraP2 26.3.1", "known_error": "In our tests on 28 metals, its plasma frequencies missed the measured ones by 13% in the median and were mostly too high, most of all in the magnets Fe and FeSn, at 1.7 and 2.6 times the measured."}, "notes": ["BoltzTraP2 interpolated the bands from 505 irreducible k-points. The sums over the Fermi surface are at 300 K, without spin–orbit coupling. The plasma frequency is Drude's, unscreened. All electrons are taken to have one mean free path λ, which isn't calculated. Correlations that make electrons heavier are left out.", "The remaining notes are on the crystal's structure and ground state.", "r²SCAN puts the magnetic metals Cr, Fe and Co too low in energy beside many of their compounds, so one that has been made can seem unstable, most of all where that element is among its competing phases."], "values": {"plasma_frequency_eV": 3.04, "rms_fermi_velocity_1e5_m_per_s": 4.61, "resistivity_times_mean_free_path_1e-16_ohm_m2": 26.0, "lowest_plasma_frequency_eV": 2.79, "highest_plasma_frequency_eV": 3.2, "resistivity_times_mean_free_path_along_best_axis_1e-16_ohm_m2": 24.5, "resistivity_times_mean_free_path_along_worst_axis_1e-16_ohm_m2": 27.7}, "structure": {"cell": {"a": 4.609, "b": 9.878, "c": 7.729}, "sites": [["La", "4c", 0, 0.0444, 0.25], ["Co", "4c", 0, 0.8162, 0.25], ["In", "8f", 0, 0.3434, 0.0473]], "relaxed_in": "r²SCAN", "starting_structure": "a calculated one from the Alexandria database"}, "ground_state": {"method": "r²SCAN", "program": "dft", "energy_above_hull_meV_per_atom": 152, "magnetic_order": "none"}, "notes_on_the_results": {"notes": ["The plasma frequency is 3.20 eV along c, 3.13 along a and 2.79 along b, with a root mean square of 3.04. On their own k-mesh, these sums have 0.37 states per eV and atom at the Fermi level.", "The resistivity times λ is 24.5 × 10⁻¹⁶ Ω m² along c, 26.0 along a and 27.7 along b, with a harmonic mean of 26.0."]}, "run_times": {"this_property": ["r²SCAN single point with band energies (8 atoms, 240 k-points, bands at 90 k-points): 28 s on 4 vCPUs (AMD EPYC).", "r²SCAN single point with band energies, 4 runs (8 atoms, 240 k-points): from 13 s (bands at 228 k-points) to 18 s (bands at 320 k-points) on 16 vCPUs (AMD EPYC), summing to 60 s.", "BoltzTraP2, band interpolation and Boltzmann transport, 3 runs (8 atoms, 4 bands): from 3 s (90 irreducible k-points) to 4 s (505 irreducible k-points) on 4 vCPUs (Intel Xeon), summing to 10 s.", "Together these used 19 vCPU-minutes."]}}